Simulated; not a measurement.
{"material": "A free film of monoclinic (P2₁/c) ZrO2 with (-101) faces, 5 layers of cations thick, at its crystal's own lattice, bare", "series": ["A free film of monoclinic (P2₁/c) ZrO2 with (-101) faces, at its crystal's own lattice, bare. What changes is the thickness.", "A free film of a compound in the phase monoclinic (P2₁/c) with (-101) faces, 5 layers of cations thick, at its crystal's own lattice, bare. What changes is the compound.", "A free film of ZrO2 with faces that come from the fluorite cube's {110}, 5 layers of cations thick, at its crystal's own lattice, bare. What changes is the phase and its face."], "method": "Plane-wave PAW DFT in VASP 6.6.1, with static nuclei and a 600 eV cutoff, on a neutral periodic film of Zr10O20 with 14 Å of vacuum and a dipole correction. It was cut from the crystal's r²SCAN+rVV10 structure (indexed on a cell of 5.130, 5.234 and 5.291 Å at 90.0°, 99.1° and 90.0°), with a face of 5.234 × 6.760 Å at 90.0°. Energies are on a 2×1 k-mesh that is shifted off Γ. Levels are on a 2×2 one with Γ, which can miss a band's edge, and so are HSE06's energies, as differences from r²SCAN+rVV10's. One-shot HSE06 is HSE06's energy and levels on r²SCAN+rVV10's orbitals, without self-consistency. There is no vibrational energy, substrate or electrode. The learned potential PET-MAD, with an electrostatic term of ours, relaxed 232 arrangements of a face on 1 cut between the layers of cations, with the inside held, and then 10 whole films. It also relaxed 6 starts made from the forms that like films take at another thickness or strain, in a smaller cell or in a like compound. With steps from PET-MAD, r²SCAN+rVV10 relaxed 1 structure. No larger cell was searched, and no other phase unless this film or a like one fell into it. Every atom was free, with no symmetry. The other functionals' values are single points on that structure and on its crystal's. By our own marks, a film keeps its phase if at most a twentieth of its middle layers' bonds break, as few are new, and as vectors they lie within 0.42 Å of the crystal's on average. A bond that moves by over 1.2 Å counts as broken.", "known_errors": ["r²SCAN+rVV10's bare surface energies, as means over Wulff shapes, against 17 measured on oxides, nearly all by calorimetry on powders: 28% off on average (our mark is 25%), and 7 are too large in size; the changes between them are 79% off (mark 50%), and 37 of 49 go the right way. This missed our marks. The measurements disagree too: monoclinic ZrO2 has 3.45 J/m² by its heat of solution (Radha et al., 2009), and 1.93 by that of adsorbing water (Drazin and Castro, 2015).", "r²SCAN+rVV10's shifts of the outer atoms, against 18 from diffraction on TiO2, Al2O3, MgO and ZnO: 64% off on average (our mark is 40%), and 12 are too large in size; 16 of 18 have the right sign. This missed our marks.", "The crystals' ionisation energies in HSE06, one-shot or self-consistent, against 9 from photoemission on oxides and GaN: 7% off on average (our mark is 10%), and 3 are too large in size; the changes between them are 71% off (mark 50%), and 24 of 27 go the right way. This missed our marks.", "A search with twice the effort, from another seed, found a lower form, by over 0.02 J/m², in 0 of 40 bare films that keep their phase. The largest gain was 0.00 J/m², or 0% of their mean surface energy.", "The records give the forms so found, but a film with no such start may have missed as much.", "In PBEsol, Quantum ESPRESSO's energies for each area differ from VASP's by 1.1% on average, in 82 of our bare films.", "On average over the 319 of our bare ZrO2 films that had both, one-shot HSE06 differs from self-consistent HSE06 by 0.2% in the energy for each area, +0.05 eV (+0.6%) in the ionisation energy and +0.12 eV (+2.4%) in the gap."], "thickness_at_the_crystal's_density_nm": 0.99, "r²SCAN+rVV10_phase": "Of the 36 bonds that its middle has as cut, it has broken 0, and it has made 0 new. As vectors they lie 0.27 Å from the crystal's. The coordination there is 6.9. So it keeps its phase.", "energies": {"about": "The film's energy over that of its crystal, for the area of its two faces, so it's their mean.", "surface_energy_J_per_m2": {"r²SCAN+rVV10": 1.653, "r²SCAN": 1.458, "PBEsol": 1.339, "LDA": 1.521, "one-shot HSE06": 1.353, "HSE06": 1.353, "spread_as_percent_of_the_main_value": 19}, "the_compound's_usual_phase": "monoclinic (P2₁/c)", "the_film's_energy_over_that_phase's_crystal_meV_per_cation": {"r²SCAN+rVV10": 730.0, "r²SCAN": 643.8, "PBEsol": 591.2, "LDA": 671.9, "one-shot HSE06": 597.7, "HSE06": 597.3}}, "r²SCAN+rVV10_stress": {"about": "The film's stress beyond its crystal's, as the mean of its two faces. It's positive where a face would shrink, and x is along the cell's first axis.", "surface_stress_N_per_m": {"xx": -3.05, "yy": 1.29, "xy": 0.17}}, "levels_eV": {"the_top's_vacuum_over_the_bottom's": {"r²SCAN+rVV10": 0.0, "r²SCAN": 0.0, "PBEsol": 0.0, "LDA": 0.0, "HSE06": 0.0}, "about_the_edges": "Against the vacuum beside each face. The film's own edges are its last filled and first empty levels, wherever in the film they lie. The crystal's edges are those of the bulk, placed by the mean potential at the middle layers' cations, so they leave out surface states and confinement.", "the_film's_own_edges": {"r²SCAN+rVV10": {"top": {"ionisation_energy": 6.68, "electron_affinity": 2.45}, "bottom": {"ionisation_energy": 6.67, "electron_affinity": 2.44}, "gap": 4.23}, "one-shot HSE06": {"top": {"ionisation_energy": 7.43, "electron_affinity": 2.0}, "bottom": {"ionisation_energy": 7.42, "electron_affinity": 1.99}, "gap": 5.43}, "HSE06": {"top": {"ionisation_energy": 7.36, "electron_affinity": 2.03}, "bottom": {"ionisation_energy": 7.36, "electron_affinity": 2.03}, "gap": 5.33}}, "the_crystal's_edges": {"r²SCAN+rVV10": {"top": {"ionisation_energy": 6.92, "electron_affinity": 2.78}, "bottom": {"ionisation_energy": 6.92, "electron_affinity": 2.78}, "gap": 4.14}, "one-shot HSE06": {"top": {"ionisation_energy": 7.66, "electron_affinity": 2.34}, "bottom": {"ionisation_energy": 7.66, "electron_affinity": 2.34}, "gap": 5.31}, "HSE06": {"top": {"ionisation_energy": 7.59, "electron_affinity": 2.37}, "bottom": {"ionisation_energy": 7.59, "electron_affinity": 2.37}, "gap": 5.22}}}, "r²SCAN+rVV10_structure": {"about": "Coordinations are Hoppe's effective ones, with their weighted bond lengths. An anion's charge is Bader's, with its hydrogens'. A face's anions are those down to 1.2 Å under its outer layer of cations.", "space_group_within_0.05_A": "P-1", "its_cut_leaves_two_like_faces": true, "the_crystal": {"coordination": 6.7, "bond_A": 2.143, "bader_charge_e": 2.67, "anions": ["4 O on 3 cations at 2.10 Å, -1.31 e", "4 O on 4 cations at 2.21 Å, -1.36 e"]}, "layers_of_cations_from_the_top": {"coordination": [4.8, 6.8, 6.9, 6.8, 4.8], "bond_A": [2.043, 2.138, 2.175, 2.138, 2.043], "bader_charge_e": [2.59, 2.66, 2.67, 2.66, 2.59]}, "spacings_between_them_A": [1.723, 1.919, 1.919, 1.723], "their_changes_from_the_crystal's_percent": [-13.1, -3.2, -3.2, -13.1], "each_face's_anions_and_any_foreign_ones_inside": {"top": ["1 O on 2 cations at 2.01 Å, -1.30 e", "3 O on 3 cations at 2.11 Å, -1.31 e"], "bottom": ["1 O on 2 cations at 2.01 Å, -1.30 e", "3 O on 3 cations at 2.11 Å, -1.31 e"]}, "cell_A": [[5.234, 0.0, 0.0], [0.0, 6.76, 0.0], [0.0, 0.0, 23.3]], "fractional_positions": {"O": "0.4833 0.6165 0.6999; 0.7422 0.1582 0.6718; 0.2660 0.1146 0.6599; 0.8934 0.8394 0.6284; 0.7742 0.4278 0.5920; 0.4014 0.7622 0.5905; 0.2524 0.3812 0.5802; 0.6198 0.1076 0.5488; 0.0987 0.9642 0.5296; 0.7438 0.6804 0.5084; 0.2550 0.6173 0.4915; 0.9003 0.3335 0.4704; 0.3791 0.1901 0.4512; 0.7465 0.9166 0.4198; 0.5975 0.5355 0.4095; 0.2247 0.8699 0.4079; 0.1055 0.4584 0.3716; 0.7330 0.1833 0.3401; 0.2567 0.1397 0.3281; 0.5159 0.6814 0.3001", "Zr": "0.5319 0.8796 0.6604; 0.4944 0.3713 0.6522; 0.9795 0.1417 0.5959; 0.0382 0.6558 0.5688; 0.5445 0.3894 0.5042; 0.4544 0.9083 0.4957; 0.9606 0.6419 0.4312; 0.0195 0.1559 0.4041; 0.5044 0.9268 0.3477; 0.4671 0.4183 0.3396"}}, "run_times": ["a crystal's r²SCAN+rVV10 relaxation in VASP, with steps from PET-MAD, 10 runs (12 to 24 atoms): 274 to 1,537 s each on 16 vCPUs (AMD EPYC, Intel Xeon).", "a search of the faces with the learned potential PET-MAD, 2 runs (30 atoms): 134 to 263 s each on 16 vCPUs (Intel Xeon).", "a film's r²SCAN+rVV10 relaxation in VASP, with steps from PET-MAD (30 atoms): 474 s on 16 vCPUs (AMD EPYC).", "relaxations with the learned potential PET-MAD (30 atoms): 38 s on 8 vCPUs (AMD EPYC).", "a film's single points in VASP, in r²SCAN+rVV10, r²SCAN, PBEsol and the LDA, with Bader's charges by critic2 (30 atoms): 259 s on 16 vCPUs (AMD EPYC).", "a film's one-shot HSE06 single point in VASP, after one in r²SCAN+rVV10 (30 atoms): 239 s on 16 vCPUs (Intel Xeon).", "a film's HSE06 single point in VASP, after one in r²SCAN+rVV10 (30 atoms): 2,007 s on 16 vCPUs (Intel Xeon).", "a crystal's single points in VASP, in r²SCAN+rVV10, r²SCAN, PBEsol and the LDA, with Bader's charges by critic2 (12 atoms): 153 s on 8 vCPUs (AMD EPYC).", "a crystal's one-shot HSE06 single point in VASP, after one in r²SCAN+rVV10, 2 runs (12 atoms): 177 to 197 s each on 8 vCPUs (AMD EPYC).", "a crystal's HSE06 single point in VASP, after one in r²SCAN+rVV10 (12 atoms): 1,122 s on 16 vCPUs (AMD EPYC).", "a crystal's single points in VASP, in r²SCAN+rVV10, r²SCAN, PBEsol and the LDA, with Bader's charges by critic2 (12 atoms): 179 s on 16 vCPUs (AMD EPYC).", "a crystal's HSE06 single point in VASP, after one in r²SCAN+rVV10 (12 atoms): 1,148 s on 32 vCPUs (AMD EPYC).", "a crystal's r²SCAN+rVV10 relaxation in VASP, with steps from PET-MAD, 2 runs (12 atoms): 330 to 446 s each on 8 vCPUs (Intel Xeon)."]}